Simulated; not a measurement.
{"formula": "Sr2SbCl", "space_group": "I4_1/amd", "property": "refractive index and optical absorption", "method": {"name": "r²SCAN+rVV10 by independent particles, moved to HSE06's gap, without excitons, local fields, phonons or spin–orbit coupling", "program": "dft", "known_error": "In our tests on 54 crystals with direct gaps over 1.2 eV, it missed the refractive index measured below the gap by 3% on average, while Abbe numbers were about a quarter too high, and absorption near the edge was often only half the measured."}, "notes": ["If p, d or f levels of Sb form a band edge, spin–orbit coupling mixes them, which can shrink the spread between polarisations.", "The onsets share the error of HSE06's gap. In our tests on 150 semiconductors to which it gave 1 to 4 eV, HSE06 missed the measured gap by 0.3 eV on average, and was up to about 1 eV too narrow in ionic ones.", "Coordinates of k are in the reciprocal axes of the conventional cell.", "The remaining notes are on the crystal's structure and ground state.", "Without spin–orbit coupling, a narrow gap in r²SCAN+rVV10 of a compound of Sb, Te, Hg or Tl can be too wide as well as too narrow."], "caution": "Some of these results are doubtful; see the notes after them.", "values": {"refractive_index_at_long_wavelengths": 2.5, "electronic_permittivity": 6.26, "refractive_index_at_589_nm": 2.93, "birefringence_at_long_wavelengths": 0.124, "birefringence_at_589_nm": 0.008, "abbe_number": null, "onset_of_direct_absorption_at_1_per_μm_eV": 1.43, "onset_above_band_gap_eV": 0.05, "onset_of_direct_absorption_at_10_per_μm_eV": 2.24, "direct_absorption_at_589_nm_per_μm": 7.5, "efficiency_of_an_ideal_solar_cell_0.5_μm_thick_by_direct_absorption_percent": 31.1}, "structure": {"origin_choice": 2, "cell": {"a": 6.452, "c": 13.061}, "sites": [["Sr", "8e", 0, 0.25, 0.1216], ["Sb", "4a", 0, 0.75, 0.125], ["Cl", "4b", 0, 0.25, 0.375]], "relaxed_in": "r²SCAN+rVV10", "starting_structure": "a calculated one from the Alexandria database"}, "ground_state": {"method": "r²SCAN+rVV10", "program": "dft", "energy_above_hull_meV_per_atom": 71, "magnetic_order": "none"}, "notes_on_the_results": {"notes": ["Every transition is moved up by 0.34 eV, which makes the least direct gap 1.40 eV, as in HSE06. That is also its band gap, to within 0.02 eV.", "The transition across r²SCAN+rVV10's least direct gap, at the zone-boundary point k = (0, 0, 1), is allowed: its Kane energy 2|p|²/m is 1.23 eV, as a mean over polarisations (0.00 across c and 3.7 along c). Several states lie at each end, and the Kane energy is summed over those at one end.", "Some polarisation reaches 1 per μm at 1.40 eV, and at 1.86 eV all of them do, a spread of 0.46 eV. By axis, it is first reached at 1.86 eV across c and 1.40 eV along c.", "Up to 8 eV, the mean ε₂, smoothed by 0.1 eV, has peaks of 6.4 at 3.1 eV, 5.6 at 4.6 eV and 5.4 at 5.7 eV.", "Light of 589 nm lies above the direct gap, so the index there is the real part of a complex one, which we haven't tested and which can change fast with the wavelength. The mean index rises by 0.0625 from 656 to 486 nm, for an Abbe number of 31.0, which doesn't count, since the crystal absorbs at or near those wavelengths.", "Sunlight (AM1.5G) offers 33.6 mA/cm² above the band gap of 1.38 eV, of which a film 500 nm thick on a mirror, with no reflection at its front, absorbs 31.1. With only the radiative loss of a perfect absorber with that gap, a film's efficiency would be 31.1%."]}, "run_times": {"this_property": ["HSE06 single point with band energies (8 atoms, 75 k-points, bands at 1 k-point): 33 s on 16 vCPUs (Intel Xeon).", "r²SCAN+rVV10 single point with independent-particle optics (8 atoms, 75 k-points, 109 bands, k·p interpolation between the k-points): 36 s on 4 vCPUs (Intel Xeon).", "r²SCAN+rVV10 single point with independent-particle optics (8 atoms, 75 k-points, 1 k-point for the optics, 34 empty bands): 22 s on 4 vCPUs (Intel Xeon).", "Together these used 13 vCPU-minutes."]}}